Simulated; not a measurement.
{"formula": "LaTmO3", "space_group": "Pnma", "property": "point defect", "of": {"defect": "Zr on La's site"}, "method": {"name": "r²SCAN supercell at one k-point, searched from several starting structures in PBEsol, corrected for its size, and set against HSE06's band edges", "program": "VASP 6.6.1, with our DFT code for the band edges and the permittivity, our DFT code for the search for higher spins, and pydefect 0.10.1 for the correction"}, "notes": ["Charges from +1 to −3 were calculated, in a supercell of 80 atoms whose images lie 11.7 Å apart. There, at one mean-value k-point, away from Γ, VASP relaxed 21 defect structures with PBEsol, and then, with r²SCAN, the best at each charge that the defect held. A relaxation stops, often at its first step in the second functional, once it is predicted to gain under 4 meV more in the first or 8 meV in the second, and that gain is counted. One that runs out of steps may have up to 50 meV left. The size correction (after Kumagai and Oba) uses a static permittivity of 27 to 38 by axis.", "Aligned by the mean electrostatic potential, HSE06's valence-band top lies 0.73 eV below r²SCAN's, and its conduction-band bottom 0.66 eV above r²SCAN's, whose gap is 5.07 eV with the supercell's settings. The 4f electrons of Tm are held in the core, so any band edge, level or trapping that they would bring is left out. Unless it is said below, a deep level stays put while those edges move, so its depth changes by that edge's shift.", "The remaining notes are on the crystal's structure and ground state.", "Tm is calculated as trivalent, with its 4f electrons held in the core, so their moment and levels are left out. Its PAW file is pslibrary's, regenerated with an added f projector that was set by agreement with VASP.", "Tm's empty 4f level may really lie below the conduction band, and narrow the gap.", "The gap in r²SCAN is usually too narrow, unless a real 4f level lies inside it."], "caution": "Some of these results are doubtful; see the notes after them.", "values": {"host_band_gap_eV": 6.45, "stable_charges": null, "transition_levels": [{"charges": "+1/0", "above_valence_band_eV": 4.94, "below_conduction_band_eV": 1.51}, {"charges": "0/-1", "above_valence_band_eV": null, "below_conduction_band_eV": null}, {"charges": "-1/-2", "above_valence_band_eV": null, "below_conduction_band_eV": null}, {"charges": "-2/-3", "above_valence_band_eV": 5.72, "below_conduction_band_eV": 0.72}], "formation_energy_with_fermi_level_at_valence_band_top_eV": {"+1": -2.82, "0": 2.12, "-1": null, "-2": 12.61, "-3": 18.34}, "formation_energy_with_fermi_level_in_mid_gap_eV": 0.4, "growth_for_these_energies": {"favours_the_defect": "most", "chemical_potentials_from_elements_at_0_K_eV": {"Zr": -0.1, "La": -0.54}, "in_equilibrium_with": ["solid Tm₂O₃ from the Materials Project", "solid Zr₃O from the Materials Project", "solid La₂Zr₂O₇ from the Materials Project"]}, "unpaired_electrons": {"+1": 0, "0": 1, "-1": null, "-2": 1, "-3": null}, "capture_of_a_carrier": {"charge_before": 0, "captures": "hole", "zero_phonon_line_eV": 4.94, "relaxation_energy_eV": 1.15, "mean_phonon_energy_meV": 56, "huang_rhys_factor": 20.7, "classical_barrier_to_nonradiative_capture_eV": 3.13, "emission_peak_if_radiative_eV": 3.79, "emission_width_at_300_K_eV": 0.67}}, "structure": {"cell": {"a": 6.017, "b": 8.394, "c": 5.828}, "sites": [["La", "4c", 0.0487, 0.25, 0.4854], ["Tm", "4a", 0, 0, 0], ["O", "4c", 0.4485, 0.25, 0.6212], ["O", "8d", 0.196, 0.5645, 0.6944]], "relaxed_in": "r²SCAN", "starting_structure": "a calculated one from the Materials Project"}, "ground_state": {"method": "r²SCAN", "program": "our DFT code", "energy_above_hull_meV_per_atom": 0, "magnetic_order_without_4f_moments": "none"}, "notes_on_the_results": {"notes": ["At a charge of +1, it has 6 O at 2.06 to 2.30 Å, where La had 6 O at 2.37 to 2.77 Å (of which 1 O is now 3.46 Å away), and lies 0.4 Å off the site. At a charge of 0, with one unpaired electron and 80% of the atoms' spin on one Zr, it has 6 O at 2.10 to 2.45 Å, where La had 6 O at 2.37 to 2.77 Å (of which 1 O is now 3.60 Å away), and lies 0.4 Å off the site. At a charge of −2, with one unpaired electron and 65% of the atoms' spin on one Zr, it has 3 O at 2.06 to 2.10 Å, where La had 6 O at 2.37 to 2.77 Å (of which 3 O are now 3.89 to 3.94 Å away), and lies 0.7 Å off the site, and 3 O atoms have moved 0.7 to 0.8 Å away from the defect's site. At a charge of −3, it has 3 O at 2.07 to 2.14 Å, where La had 6 O at 2.37 to 2.77 Å (of which 3 O are now 3.86 to 4.11 Å away), and lies 0.8 Å off the site, and 3 O atoms have moved 0.6 to 0.8 Å away from the defect's site.", "Where a closed shell's last filled and first empty orbitals lay close in energy and were at least partly localised, our DFT code relaxed it in r²SCAN both without spin and as a triplet. For the charge of −1, where they lay 0.98 eV apart, the triplet was then relaxed in VASP too, and there it lies 0.08 eV lower than the closed shell, and so takes its place. So the spin at −1 is unsure in r²SCAN. For the charge of −3, where they lay 0.83 eV apart, the triplet was then relaxed in VASP too, and there it lies 0.07 eV higher than the closed shell. So the spin at −3 is unsure in r²SCAN. No state with opposed spins and no net moment was sought.", "At a charge of 0 the defect can capture a hole from the valence-band top, which frees 4.94 eV. The atoms then move, by 3.1 amu^½ Å in mass-weighted distance, and give 1.15 eV to phonons, so the emission peaks at 3.79 eV. Of that relaxation, 0.38 eV is the correction for the cell's size, mostly for the ions' polarisation beyond it. The motion and its forces are only those within the cell. By the forces that set off that motion, the phonons' mean energy is 56 meV, and so the Huang–Rhys factor is 21. That makes the band 0.60 eV wide at half its height in the cold, and 0.67 eV at 300 K. The two states' parabolas cross 3.1 eV up, which is the classical barrier to capture without light. Any error in HSE06's gap passes into these energies. Stiff modes rule the phonons' mean energy, so the Huang–Rhys factor is a lower bound. This isn't the light of a transition within Zr's own d or f shells, which wasn't calculated. The hole is taken from its band's edge, though by this method it first traps itself in this crystal, by 0.45 eV, which would lower the zero-phonon line by as much. In our tests in GaN, this method's emission peaks were 0.15 to 0.9 eV too low.", "Where Zr has a partly filled d or f shell, its levels are less sure, since r²SCAN misplaces such a shell. Much of the conduction-band bottom lies on La, whose 4f levels r²SCAN misplaces, so the defect's levels are less sure than usual.", "The state at a charge of −1 came out unstable beside a stable one with an odd electron, from whose structure it wasn't started. So a lower form or spin of it may have been missed, and its energy and levels aren't settled.", "These numbers aren't settled, and are only for information. The charges that came out stable are +1, 0, −2 and −3. With the Fermi level at the valence-band top, the formation energy came out at 7.55 eV at a charge of −1. Counted from the valence-band top, the runs put the level (0/−2) at 5.25 eV.", "O₂ is taken as no richer than at 1000 K and 1 bar, and all else is at 0 K. With the Fermi level less than 2.82 eV above the valence-band top, or less than 0.34 eV below the conduction-band bottom, its energy is below zero, so it would form until it had pushed the Fermi level back.", "Its structure at a charge of −1 isn't described here, and may differ by bonds that are broken or made. Each charge's spin was chosen at a k-point that splits degenerate levels, and in PBEsol unless another came close there or a triplet was run as above, so a higher one may be the true one. Only the nearest neighbours are listed, so longer bonds may be left out. HSE06 often makes so wide a gap too narrow, by a few tenths of an eV or, in the widest, by over 2 eV, so levels may lie further from one edge or both than is given, and one just inside the true gap may be missed. The edges' error also passes into the formation energies of charged states, and of those with a shallow or localised carrier.", "The remaining notes are on the crystal's structure and ground state.", "Learned potentials relaxed some other structures of this formula and put them higher, and DFT didn't calculate them, so one may still be lower."], "on_the_method": {"known_error": "Twenty donors' levels were 0.15 eV from measured ones on average, but the seven deeper than 0.1 eV were 0.4 off and the worst 1.4; formation energies were 0.5 eV off for Schottky and Frenkel pairs, nearly all in halides, and a like calculation of neutral oxygen vacancies was 0.8 eV off."}}, "run_times": {"this_property": ["Our DFT code, r²SCAN single point (20 atoms, 36 k-points): 16 s on 4 vCPUs (Intel Xeon Platinum 8259CL).", "Our DFT code, HSE06 single point with band energies (20 atoms, 24 k-points, bands at 2 k-points): 2.2 min on 16 vCPUs (Intel Xeon).", "Our DFT code, r²SCAN single point with band energies (20 atoms, 64 k-points, bands at 4 k-points): 24 s on 4 vCPUs (Intel Xeon 6975P-C).", "Our DFT code, r²SCAN DFPT Γ-point phonons, permittivity and Born charges with their ground state (20 atoms, 36 k-points, 144-point k-mesh for the field's response in a reduced basis): 3.9 min on 16 vCPUs (AMD EPYC).", "pydefect, finite-size charge corrections, 27 runs: 2 to 4 s each on 4 vCPUs (AMD EPYC), summing to 65 s.", "Our DFT code, r²SCAN relaxation of a supercell's atoms, to compare its spins, 4 runs (80 atoms, 1 k-point): from 2.6 min (3 steps) to 17 min (spin-polarised, 13 steps) on 4 vCPUs (Intel Xeon), summing to 32 min.", "Its runs, timed or not, include those on the perfect crystal, and any on an element, but not those behind its hull of competing phases."]}}